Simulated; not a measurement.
{"formula": "HfO2", "space_group": "P4_2/nmc", "property": "doping limits", "method": {"name": "r²SCAN supercells of the charged native defects, at one k-point, corrected for their size, and set against HSE06's band edges, with the energies of some that come near setting a limit from a larger supercell of 144 atoms", "program": "VASP 6.6.1, with our DFT code for the band edges and the permittivity, and pydefect 0.10.1 for the correction", "known_error": "Where two crystals' limits differed by 0.75 eV or more, the one with the lower value had reached the higher measured carrier density in 26 of 26 p-type pairs, mostly against three oxides, and 36 of 47 n-type ones, and in wide gaps the limits can be too hopeful by 0.7 eV or more."}, "notes": ["The limits are from vacancies of Hf and O; interstitial Hf and O; the antisites O on Hf and Hf on O. Net charges are in brackets, with any spin. With its electrons paired, each is taken at its usual charges, or, if it has none, at growing charges of both signs, up to one that is too great for it, and beyond 4 only as far as its ions' full charges lead. Unpaired electrons are tried where one of those states has a level for them. A listed state needn't be the defect's stable one anywhere in the gap, and at a high charge may include carriers that the host traps beside it. The supercell has 60 atoms, and its images lie 9.5 Å apart. There, at one mean-value k-point, away from Γ, VASP relaxed 35 defect structures with PBEsol, and then, with r²SCAN, each defect's best at each charge that it held. A relaxation stops, often at its first step in the second functional, once it is predicted to gain under 4 meV more in the first or 8 meV in the second, and that gain is counted. One that runs out of steps may have up to 50 meV left. The size correction (after Kumagai and Oba) uses a static permittivity of 17 to 174 by axis.", "A limit is the Fermi level at which the first of these native defects costs nothing, and says nothing of whether a dopant dissolves or is shallow.", "The remaining notes are on the crystal's structure and ground state.", "The gap in r²SCAN is typically 20 to 30% too narrow, by our tests."], "values": {"host_band_gap_eV": 6.37, "p_type_limit_above_valence_band_eV": 1.93, "n_type_limit_below_conduction_band_eV": null, "growth_for_these_limits": "the best for each doping"}, "structure": {"origin_choice": 2, "cell": {"a": 3.577, "c": 5.203}, "sites": [["Hf", "2a", 0.75, 0.25, 0.75], ["O", "4d", 0.25, 0.25, 0.0539]], "relaxed_in": "r²SCAN", "starting_structure": "a calculated one from the Materials Project"}, "ground_state": {"method": "r²SCAN", "program": "our DFT code", "energy_above_hull_meV_per_atom": 48, "magnetic_order": "none"}, "notes_on_the_results": {"notes": ["Aligned by the mean electrostatic potential, HSE06's valence-band top lies 0.68 eV below r²SCAN's, and its conduction-band bottom 0.44 eV above r²SCAN's, whose gap is 5.25 eV with the supercell's settings. These values leave out spin–orbit coupling, which hardly changes the ground state's gap. HSE06 can make a gap this wide too narrow, and both limits too hopeful. In our tests the limits were up to 0.7 eV too hopeful in main-group oxides and nitrides, and the gaps fell shortest in salts, while those of titanates and a tantalate were about right. The chemical potentials are bounded by the crystal's competing phases, calculated in our DFT code with r²SCAN at 0 K, and by O₂ at 1000 K and 1 bar, with free energies from CODATA and the NIST-JANAF tables. Any lower form of its own formula is ignored.", "With r²SCAN, VASP also relaxed the defects that come within 0.2 eV of setting the p-type limit in a larger supercell, of 144 atoms whose images lie 12.6 Å apart, and corrected them likewise. That changed their energies by −0.19 eV for the O vacancy (2+). The results include those changes, while the structures and the other defects' energies are the first cell's. The first cell alone gave a p-type limit of 1.83 eV. In our tests, doubling the cell once more moved such defects' pinning levels by 0.03 eV on average, either way, and by 0.16 at most.", "p-type limit: 1.93 eV, counted from the valence-band top into the gap. With the Fermi level there, the O vacancy (2+) costs nothing. This is in the growth that favours p-type doping most, with chemical potentials, counted from the elements at 0 K, of −9.06 eV for Hf and −1.10 eV for O, in equilibrium with O₂ gas at 1000 K and 1 bar.", "In that growth, with the Fermi level at the valence-band top, the formation energies, in the order in which the donors would pin it, are −3.86 eV for the O vacancy (2+), −7.94 eV for Hf on O (6+), −3.33 eV for interstitial Hf (4+), −3.79 eV for Hf on O (5+, spin 1/2), 0.55 eV for Hf on O (4+), 0.48 eV for interstitial Hf (3+, spin 1/2), 0.93 eV for the O vacancy (+, spin 1/2), 4.31 eV for O on Hf (3+, spin 1/2), 4.83 eV for Hf on O (3+, spin 1/2), 5.33 eV for O on Hf (2+, spin 1), 9.17 eV for Hf on O (2+), 6.49 eV for O on Hf (+, spin 1/2) and 14.00 eV for Hf on O (+, spin 1/2). Around the O vacancy (2+), its 4 nearest Hf (at first 2.06 to 2.39 Å away) move about 0.2 Å outwards.", "n-type limit: not settled, since the whole cell rearranged around O on Hf (6−), which might pin first. The structures that did settle put it at 0.99 eV or more, counted from the conduction-band bottom into the gap. With the Fermi level at that value, the Hf vacancy (4−) costs nothing. This is with chemical potentials, counted from the elements at 0 K, of −0.08 eV for Hf and −5.59 eV for O, in equilibrium with solid Hf₃O (structure by analogy). The limit depends on how stable solid Hf₃O really is, for which only a predicted structure was used.", "In that growth, with the Fermi level at the conduction-band bottom, the formation energies, in the order in which the acceptors would pin it, are −3.97 eV for the Hf vacancy (4−), −4.75 eV for the Hf vacancy (5−, spin 1/2), 2.26 eV for the Hf vacancy (3−, spin 1/2), 11.66 eV for O on Hf (2−) and 16.30 eV for O on Hf (−, spin 1/2). For interstitial O (2−), O on Hf (4−) and O on Hf (3−) there is only a rough estimate from PBEsol, by which each would pin the Fermi level later. Around the Hf vacancy (4−), its 8 nearest O (at first 2.06 to 2.39 Å away) move about 0.25 Å outwards.", "O on Hf (4+) is left out, since it doesn't hold that charge here, and takes electrons from the valence band or from distant atoms. Hf on O (2−) and Hf on O (−) are left out, since each doesn't hold that charge here, and gives electrons to the conduction band or to distant atoms. Whether a defect holds a charge was tested only in PBEsol or r²SCAN, so a state that is left out might be held with the Fermi level between r²SCAN's band edge and HSE06's. A hole or an electron in a wide orbital that is made of a band's own states is taken to move with that band's edge from r²SCAN to HSE06. The formation energies above include that change, which is 0.68 eV for the Hf vacancy (3−, spin 1/2).", "The remaining notes are on the crystal's structure and ground state.", "The crystal lies 48 meV per atom above another structure of this formula, a measured one (COD 1528988) in space group P2_1/c."]}, "run_times": {"this_property": ["Our DFT code, r²SCAN single point (6 atoms, 150 k-points): 5 s on 4 vCPUs (AMD EPYC).", "Our DFT code, HSE06 single point with band energies (6 atoms, 72 k-points, bands at 3 k-points): 16 s on 16 vCPUs (AMD EPYC).", "Our DFT code, r²SCAN single point with band energies (6 atoms, 256 k-points, bands at 4 k-points): 7 s on 4 vCPUs (AMD EPYC).", "Our DFT code, r²SCAN DFPT Γ-point phonons, permittivity and Born charges with their ground state (6 atoms, 150 k-points, further k-points of its own for the field's response): 28 s on 4 vCPUs (AMD EPYC).", "pydefect, finite-size charge corrections, 55 runs: 2 to 4 s each on 4 vCPUs, summing to 2.3 min.", "Its runs, timed or not, include those on the perfect crystal, and any on an element, but not those behind its hull of competing phases."]}}